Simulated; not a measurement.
{"formula": "Ba4Bi2S", "space_group": "I4/mmm", "property": "band gap under pressure", "method": {"name": "r²SCAN+rVV10, from cells of slightly less and more volume with the shape and atoms relaxed, at 0 K", "program": "dft", "known_error": "In our tests of r²SCAN on nine mostly stiff crystals without moments, the gap's dE/d ln V was on average 1.0 eV from the measured one and its dE/dP 7 meV per GPa, though a soft crystal's error per GPa can be many times that."}, "notes": ["The remaining notes are on the crystal's structure and ground state.", "The ground state's two gaps alone don't show whether spin–orbit coupling has inverted the bands.", "Without spin–orbit coupling, the gap in r²SCAN+rVV10 of a compound of Pb, Bi or Po can be far wider than the real one, as it is in PbTe and Bi₂Te₃.", "With spin–orbit coupling a gap in r²SCAN+rVV10 is usually too narrow, unless the bands are inverted, so it needn't be nearer the real one than the gap without."], "caution": "Some of these results are doubtful; see the notes after them.", "values": {"gap_slope_with_pressure_meV_per_GPa": -36.6, "gap_slope_with_log_volume_eV": 1.1, "least_direct_gap_slope_with_log_volume_eV": null, "hydrostatic_bulk_modulus_GPa": 30.0}, "structure": {"cell": {"a": 5.806, "c": 18.372}, "sites": [["Ba", "4c", 0, 0.5, 0], ["Ba", "4e", 0, 0, 0.1773], ["Bi", "4e", 0, 0, 0.3672], ["S", "2a", 0, 0, 0]], "relaxed_in": "r²SCAN+rVV10", "starting_structure": "a calculated one from the Open Quantum Materials Database"}, "ground_state": {"method": "r²SCAN+rVV10", "program": "dft", "energy_above_hull_meV_per_atom": 96, "band_gap_eV": 0.85, "band_gap_with_spin_orbit_eV": 0.46, "magnetic_order": "none"}, "notes_on_the_results": {"notes": ["With 2% less and more volume (steps of 0.02 in ln V), and the shape and atoms relaxed, the pressure changes by +0.63 and −0.58 GPa, which is a bulk modulus of 30.0 GPa. Each 1% of volume changes a by 0.34% and c by 0.33%.", "The r²SCAN+rVV10 gap changes by −23 meV when squeezed and by +21 meV when stretched, so dE/d ln V is 1.10 eV and dE/dP is −36.6 meV per GPa.", "The least direct gap changes by −36 meV when squeezed and by −3 meV when stretched. Those make no single slope. The squeezed side alone gives a dE/d ln V of 1.79 eV and the stretched side −0.13, and neither counts as a result.", "Spin–orbit coupling may invert the bands, and these values, which leave it out, could then be far off."]}, "run_times": {"this_property": ["r²SCAN+rVV10 relaxation in a fixed cell, 5 runs (7 atoms, 147 k-points): from 6 s (1 step) to 12 s (4 steps) on 16 vCPUs (AMD EPYC), summing to 44 s.", "r²SCAN+rVV10 single point with band energies, 3 runs (7 atoms, 72 k-points, bands at 32 k-points): 14 to 15 s each on 4 vCPUs (AMD EPYC), summing to 44 s.", "Together these used 15 vCPU-minutes."]}}